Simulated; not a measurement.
{"formula": "Mg2MoIr5B2", "space_group": "P4/mbm", "property": "optical response and colour of a metal", "method": {"name": "r²SCAN", "program": "dft", "known_error": "In our tests on 21 metals, its reflectance near 633 nm missed the measured one by 4 percentage points in the median, but by 19 to 28 in copper, TiN and AuAl₂, and in an earlier test by 38 in VN."}, "notes": ["The spectrum is that of independent particles, without local fields or spin–orbit coupling. The free electrons' damping isn't calculated, but taken as 0.1 eV. The transitions between bands are smeared by 0.1 eV, and their lifetimes, which would smooth peaks and dips, are left out.", "A reflectance is a flat surface's at normal incidence, and the colour is that of its mirror reflection in daylight. They and ε are means over polarisations. The film is free-standing and has that mean ε, and the sunlight is AM1.5G. The sphere is far smaller than the wavelength, and a value for a range is a mean over photon energy. The dip is the lowest clear local minimum from 390 to 750 nm, and its place is only rough.", "The lowest plasmon is taken as the first energy at which ε₁ rises through zero with an ε₂ under 2, or under 5 if that zero is sharp. The strongest peak of energy loss can lie far higher. Over 8 eV ε₁ often grazes zero, so the plasmon can be many eV wide, and another zero could have counted. Its energy hasn't been tested against measurement."], "values": {"unscreened_plasma_energy_of_free_electrons_eV": 3.75, "least_unscreened_plasma_energy_over_polarisations_eV": 2.92, "polarisation_of_plasmon_and_onset": "along c", "lowest_plasmon_eV": 17.1, "interband_onset_eV": null, "reflectance_percent": {"450 nm": 51, "550 nm": 49, "633 nm": 49, "650 nm": 50}, "permittivity_at_633_nm": {"ε1": 8.2, "ε2": 20}, "dip_in_reflectance": {"wavelength_nm": 580, "reflectance_percent": 48}, "interband_ε2": {"0.5 eV": 8.8, "0.75 eV": 28, "1 eV": 28, "1.25 eV": 31, "1.5 eV": 26, "2 eV": 20, "3 eV": 24, "5 eV": 10}, "colour_CIELAB": {"L*": 75, "a*": 1, "b*": -3, "C*": 3}, "sunlight_absorbed_by_an_opaque_piece_percent": 47, "daylight_through_a_10_nm_film_percent": 22, "width_of_hyperbolic_range_eV": 0.15, "absorption_of_a_small_sphere_in_water_um2_per_um3": {"400 to 700 nm": 9.4, "700 to 1350 nm": 4.2}, "mean_interband_ε2_from_800_to_2500_nm": 27}, "structure": {"cell": {"a": 9.6, "c": 2.901}, "sites": [["Mg", "4g", 0.1778, 0.6778, 0], ["Mo", "2a", 0, 0, 0], ["Ir", "2c", 0, 0.5, 0.5], ["Ir", "8j", 0.0714, 0.2208, 0.5], ["B", "4g", 0.3786, 0.8786, 0]], "relaxed_in": "r²SCAN", "starting_structure": "a calculated one from the Alexandria database"}, "ground_state": {"method": "r²SCAN", "program": "dft", "energy_above_hull_meV_per_atom": 39, "magnetic_order": "none"}, "notes_on_the_results": {"notes": ["The free electrons' plasma energy is 3.75 eV (2.9 across c and 5.0 along c). The plasmon is given for light polarised along c, where the crystal conducts best. That polarisation's ε₁ first rises through zero at 0.75 eV, but with an ε₂ of 17 that is too damped to count as a plasmon. The lowest zero that is sharp, or has little loss, is the plasmon at 17.10 eV.", "Up to 8 eV, the mean ε₂ of the transitions between bands has local peaks of 31 at 1.2 eV and 23 at 3.0 eV. For light polarised along c, the ε₂ of the transitions between bands is already over 1 at 0.3 eV, the lowest energy that is looked at, so no onset is given. A clear window, in which it stays under 1 just above the plasmon, is looked for only where the plasmon lies under 5 eV.", "At 633 nm, depending on the polarisation, it reflects 48% across c and 52% along c, a contrast of 4 points.", "The absorption of a small sphere of it in water has no strong, clear peak between 0.5 and 5 eV, but rises to 51 μm² per μm³ by 5 eV. The sphere's plasmon needs ε₁ near −3.5 and a small ε₂.", "From 0.48 eV to 0.63 eV the crystal is hyperbolic: ε₁ is negative for one polarisation and positive for another, and in both larger in size than ε₂. The loss matters least at 0.52 eV, where ε is 25 + 19i across c and −53 + 21i along c. Its lower end is set by the positive ε₁, and just beyond it ε is 16 + 16i across c. Its upper end is set by the positive ε₁, and just beyond it ε is 32 + 32i across c."]}, "run_times": {"this_property": ["r²SCAN single point with independent-particle optics (20 atoms, 256 k-points, 272 bands, k·p interpolation between the k-points): 5.8 min on 4 vCPUs (Intel Xeon)."]}}